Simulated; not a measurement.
{"formula": "La3Pd2Cu4", "space_group": "C2/m", "property": "plasma frequency and Fermi velocity", "method": {"name": "r²SCAN", "program": "The DFT code and BoltzTraP2 26.3.1", "known_error": "In our tests on 28 metals, its plasma frequencies missed the measured ones by 13% in the median and were mostly too high, most of all in the magnets Fe and FeSn, at 1.7 and 2.6 times the measured."}, "notes": ["BoltzTraP2 interpolated the bands from 6697 irreducible k-points. The sums over the Fermi surface are at 300 K, without spin–orbit coupling. The plasma frequency is Drude's, unscreened. All electrons are taken to have one mean free path λ, which isn't calculated. Correlations that make electrons heavier are left out."], "values": {"plasma_frequency_eV": 4.03, "rms_fermi_velocity_1e5_m_per_s": 4.39, "resistivity_times_mean_free_path_1e-16_ohm_m2": 14.5, "lowest_plasma_frequency_eV": 3.41, "highest_plasma_frequency_eV": 4.35, "resistivity_times_mean_free_path_along_best_axis_1e-16_ohm_m2": 12.5, "resistivity_times_mean_free_path_along_worst_axis_1e-16_ohm_m2": 19.3}, "structure": {"cell": {"a": 10.925, "b": 4.299, "c": 8.555, "beta": 107.65}, "sites": [["La", "2a", 0, 0, 0], ["La", "4i", 0.3306, 0, 0.3357], ["Pd", "4i", 0.3885, 0, 0.7274], ["Cu", "4i", 0.0486, 0, 0.391], ["Cu", "4i", 0.2736, 0, 0.9493]], "relaxed_in": "r²SCAN", "starting_structure": "a calculated one from the Alexandria database"}, "ground_state": {"method": "r²SCAN", "program": "dft", "energy_above_hull_meV_per_atom": 13, "magnetic_order": "none"}, "notes_on_the_results": {"notes": ["The plasma frequency is 4.35 eV at 15° from [10−1], 4.27 along b and 3.41 along [101], with a root mean square of 4.03. On their own k-mesh, these sums have 0.69 states per eV and atom at the Fermi level.", "The resistivity times λ is 12.5 × 10⁻¹⁶ Ω m² at 16° from [10−1], 13.2 along b and 19.3 at 2° from [101], with a harmonic mean of 14.5."]}, "run_times": {"this_property": ["r²SCAN single point with band energies, 17 runs (9 atoms, 240 k-points): from 15 s (bands at 134 k-points) to 38 s (bands at 956 k-points) on 16 vCPUs (AMD EPYC), summing to 7.9 min.", "BoltzTraP2, band interpolation and Boltzmann transport, 4 runs (9 atoms, 6 bands): from 3 s (134 irreducible k-points) to 19 s (2,341 irreducible k-points) on 4 vCPUs (AMD EPYC), summing to 30 s.", "BoltzTraP2, band interpolation and Boltzmann transport (9 atoms, 6 bands, 6,697 irreducible k-points): 95 s on 32 vCPUs (AMD EPYC).", "Together these used 3.0 vCPU-hours."]}}